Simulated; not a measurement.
{"formula": "MoPdPt", "space_group": "Pmmm", "property": "optical response and colour of a metal", "method": {"name": "r²SCAN", "program": "dft", "known_error": "In our tests on 21 metals, its reflectance near 633 nm missed the measured one by 4 percentage points in the median, but by 19 to 28 in copper, TiN and AuAl₂, and in an earlier test by 38 in VN."}, "notes": ["The spectrum is that of independent particles, without local fields or spin–orbit coupling. The free electrons' damping isn't calculated, but taken as 0.1 eV. The transitions between bands are smeared by 0.1 eV, and their lifetimes, which would smooth peaks and dips, are left out.", "A reflectance is a flat surface's at normal incidence, and the colour is that of its mirror reflection in daylight. They and ε are means over polarisations. The film is free-standing and has that mean ε, and the sunlight is AM1.5G. The sphere is far smaller than the wavelength, and a value for a range is a mean over photon energy. The dip is the lowest clear local minimum from 390 to 750 nm, and its place is only rough.", "The lowest plasmon is taken as the first energy at which ε₁ rises through zero with an ε₂ under 2, or under 5 if that zero is sharp."], "values": {"unscreened_plasma_energy_of_free_electrons_eV": 5.57, "least_unscreened_plasma_energy_over_polarisations_eV": 3.93, "polarisation_of_plasmon_and_onset": "along a", "lowest_plasmon_eV": null, "interband_onset_eV": null, "reflectance_percent": {"450 nm": 66, "550 nm": 62, "633 nm": 59, "650 nm": 60}, "permittivity_at_633_nm": {"ε1": 7.1, "ε2": 34}, "dip_in_reflectance": {"wavelength_nm": 630, "reflectance_percent": 59}, "interband_ε2": {"0.5 eV": 60, "0.75 eV": 45, "1 eV": 54, "1.25 eV": 42, "1.5 eV": 34, "2 eV": 34, "3 eV": 31, "5 eV": 7.6}, "colour_CIELAB": {"L*": 82, "a*": 1, "b*": -4, "C*": 4}, "sunlight_absorbed_by_an_opaque_piece_percent": 34, "daylight_through_a_10_nm_film_percent": 11, "width_of_hyperbolic_range_eV": 0.0, "absorption_of_a_small_sphere_in_water_um2_per_um3": {"400 to 700 nm": 7.3, "700 to 1350 nm": 3.3}, "mean_interband_ε2_from_800_to_2500_nm": 46}, "structure": {"cell": {"a": 2.753, "b": 3.945, "c": 8.257}, "sites": [["Mo", "1a", 0, 0, 0], ["Mo", "1h", 0.5, 0.5, 0.5], ["Pd", "2q", 0, 0, 0.337], ["Pt", "2t", 0.5, 0.5, 0.166]], "relaxed_in": "r²SCAN", "starting_structure": "a calculated one from the Open Quantum Materials Database"}, "ground_state": {"method": "r²SCAN", "program": "dft", "energy_above_hull_meV_per_atom": 8, "magnetic_order": "none"}, "notes_on_the_results": {"notes": ["The free electrons' plasma energy is 5.57 eV (7.2 along a, 5.0 along b and 3.9 along c). The plasmon is given for light polarised along a, where the crystal conducts best. That polarisation's ε₁ first rises through zero at 2.01 eV, but with an ε₂ of 30 that is too damped to count as a plasmon. That polarisation has no plasmon up to 24 eV.", "For light polarised along a, the ε₂ of the transitions between bands is already over 1 at 0.3 eV, the lowest energy that is looked at, so no onset is given.", "At 633 nm, by axis, ε is −0.54 + 29i along a, 6.1 + 31i along b and 16 + 41i along c. Depending on the polarisation, it reflects 60% along a, 58% along b and 61% along c, a contrast of 3 points.", "The absorption of a small sphere of it in water has no strong, clear peak between 0.5 and 5 eV, but rises to 57 μm² per μm³ by 5 eV. The sphere's plasmon needs ε₁ near −3.5 and a small ε₂.", "From 0.56 eV to 2.00 eV, ε₁ is negative for one polarisation and positive for another, and that is the widest of several such stretches. But to count as hyperbolic it has to be larger in size than ε₂ in both, and no such range is 0.05 eV wide. Within that stretch it comes nearest at 0.78 eV, where ε is −55 + 65i along a, −10 + 54i along b and 31 + 37i along c.", "The remaining notes are on the crystal's structure and ground state.", "The crystal lies 8 meV per atom above another structure of this formula, one from OQMD in space group Imm2."]}, "run_times": {"this_property": ["r²SCAN single point with independent-particle optics (6 atoms, 672 k-points, 336-point k-mesh for the optics, 110 bands, k·p interpolation between the k-points): 2.8 min on 4 vCPUs (Intel Xeon)."]}}